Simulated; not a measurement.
{"step": "Ti(NH)Br2* → TiNBr2* + H*", "face": "TiN(100)", "about": "Part of a network of reactions for the thermal atomic layer deposition of TiN on itself. The slab was cut from the crystal at rev-vdW-DF2's lattice (a = 4.230 Å), and is 6.4 Å thick, with its lowest 50% of atoms held and N and Ti outermost. In rev-vdW-DF2 it had the lowest surface energy of 6 endings with the film's own formula, of 6 low-index faces that aren't polar, each in its smallest cell. In rev-vdW-DF2's tests of this slab with Cl, CO and an adatom, a finer k-mesh than the energies' moved an energy of adsorption by up to 0.03 eV (1.4%), a wider cell (where the site was the same) by 0.010 eV (0.5%), and more held layers by 0.12 eV (6.2%), where the percentages are of those energies' mean size. Its low work function can bring the program's warning of density in the vacuum, but 7.5 Å more vacuum moved the energies of NH₃, NH₂ and Br by under 0.001 eV (0.1% of their binding). Vibrations are taken on a rigid slab, so by the reduced mass the stretch of a bond to one of its N, other than H's, can be a quarter or more too low.", "method": "Plane-wave PAW DFT in our DFT code. rev-vdW-DF2 made the structures and vibrations, from starts that learned potentials proposed, and r²SCAN+rVV10, optB88-vdW and RPBE are single points on those structures. optB88-vdW is close kin to rev-vdW-DF2, so their agreement shows little, and RPBE has no dispersion, so it binds large fragments too weakly. A star marks what is adsorbed. Each fragment is alone in its cell on a clean face, where a film that grows is crowded and rough. Energies are electronic, with no zero-point energy unless they say so. The slab is Ti48N48, with its lowest 48 atoms held, in a cell of 1.07 nm² by 22.5 Å, with a dipole correction. Its k-mesh is 2×2 shifted for structures and 3×3 for energies, which are extrapolated from a Gaussian smearing of 0.2 eV. Each energy had a search for lower electronic states. rev-vdW-DF2's also tested for a magnet, and the other methods have spin only where it found one. Wavenumbers are with the slab held still, so by the reduced mass the stretch of a bond to one of its atoms is too low, by up to about half where that atom is much the lighter. Reactants and products are each at their lowest found, and apart, from runs that aren't among those timed here. Atoms count as bonded within 1.22 times the sum of their covalent radii plus 0.1 Å, and hollows of different stacking aren't told apart.", "search": "The learned potential PET-MAD began 18 scans and 40 guesses with the bonds half made, and refined the lowest, which it also tried at 24 other places. Another learned potential climbed from 32 copies of the lowest tops. DFT tried 2 of the lowest paths, and a lower one may exist. Moves between sites and conformers are taken to be faster than the step. One calculator jumped between all these structures, which is the likely cause of any warning on its trajectory's energy.", "known_errors": ["Against 15 barriers of small molecules on Ru, Rh, Ir and NiAl, derived from measurements (three are those of functionals that match molecular beams, one of them RPBE), the mean absolute error was 0.41 eV (46% of the mean size) in rev-vdW-DF2, 0.50 (55%) in r²SCAN+rVV10, 0.35 (39%) in optB88-vdW and 0.16 (18%) in RPBE. On average rev-vdW-DF2 put the 7 from the gas 0.56 eV (77%) too low, the 5 splittings on the surface 0.29 eV (31%) too low and the 3 recombinations 0.28 eV (22%) too high. In rev-vdW-DF2, 29 differences between them of over 0.2 eV (0.87 on average) were 58% off, and 86% had the right sign. So rev-vdW-DF2 missed our pass mark (0.2 eV and 25%, with differences under 50% off and 85% right in sign). RPBE met it. Trends between faces are barely tested. No measured case had a halogen, a precursor or a large ligand, or was on Mo or a silicide.", "In all 26 whole reactions that were checked against tabulated enthalpies (of metal halides, carbonyls and RuO₄), all four methods put the way from the gaseous precursor to the film too far uphill, by a mean 1.6 to 1.9 eV a molecule (47% to 57% of the mean size). Their spread doesn't show this error, and how it's shared among the steps is unknown.", "A random 162 steps were searched again on PET-MAD alone, about three times as hard and from another seed. In rev-vdW-DF2 its top was over 0.1 eV lower (about 14% of a typical barrier) in 24, and that much higher in 11. Only 10 of the lower ones were converged saddles that lead to the products, and those were at most 0.5 eV lower.", "As a test of the program alone, VASP made r²SCAN+rVV10 single points on the same structures for 1099 steps of smaller fragments without spin. Its barriers differed from our DFT code's by a mean 0.004 eV (0.6% of their mean size), and by at most 0.03."], "outcome": "The top is a saddle that was converged on DFT's forces, with a negative curvature along its mode. DFT relaxations from its two sides gave the structures before and after it. Those could stop at 0.05 eV/Å, so either may be a shelf and no true minimum.", "top_above_the_reactants_eV": {"rev-vdW-DF2": 1.22, "r²SCAN+rVV10": 1.24, "optB88-vdW": 1.29, "RPBE": 1.31, "range": "0.09 eV, 7% of their mean size (0.07 eV without RPBE)"}, "reaction_energy_eV": {"rev-vdW-DF2": 0.74, "r²SCAN+rVV10": 0.57, "optB88-vdW": 0.64, "RPBE": 0.69, "range": "0.17 eV, 26% of their mean size (0.17 eV without RPBE)", "signs": "agree"}, "rates": {"about": "By transition-state theory, at kT/h over the highest in free energy of the top and the two sides, with no tunnelling, diffusion or count of equivalent paths. Where two fragments meet, a constant is per site, and is to be multiplied by both coverages. The adsorbate's atoms vibrate harmonically on a rigid slab, with imaginary modes and those under 50 cm⁻¹ raised to that, which understates the entropy of what is loosely bound.", "°C": [200, 300, 400], "forward": {"rev-vdW-DF2_zero_point_change_to_the_top_eV": -0.1, "rev-vdW-DF2_prefactor_over_the_top_at_300_°C_per_s": "2.1e+12", "log10_rate_constant_per_s": {"rev-vdW-DF2": [0.4, 2.5, 3.9], "r²SCAN+rVV10": [0.2, 2.3, 3.8], "optB88-vdW": [-0.3, 1.9, 3.5], "RPBE": [-0.6, 1.7, 3.3], "range": [1.0, 0.8, 0.6], "range_without_RPBE": [0.7, 0.6, 0.4]}}, "backward": {"rev-vdW-DF2_zero_point_change_to_the_top_eV": -0.01, "rev-vdW-DF2_prefactor_over_the_top_at_300_°C_per_s": "5.5e+12", "log10_rate_constant_per_s": {"rev-vdW-DF2": [7.7, 8.6, 9.2], "r²SCAN+rVV10": [5.6, 6.9, 7.8], "optB88-vdW": [5.9, 7.1, 7.9], "RPBE": [6.2, 7.3, 8.1], "range": [2.1, 1.7, 1.4], "range_without_RPBE": [2.1, 1.7, 1.4]}}}, "in_rev-vdW-DF2": {"apart": {"Ti(NH)Br2*": "Ti to 1 N and 4 Ti; Br to 1 Ti (×2); N to 1 Ti", "TiNBr2*": "Ti to 1 N and 4 Ti; Br to 1 Ti (×2); N to 1 Ti", "H*": "H to 1 Ti"}, "along_the_path": {"before": {"eV_against_the_top_on_the_structures_mesh": -1.2, "parting_N4–H5_Å": 1.02, "bonded": "Ti to 1 N and 4 Ti; Br to 1 Ti (×2); N to 1 Ti"}, "top": {"eV_against_the_top_on_the_structures_mesh": 0.0, "parting_N4–H5_Å": 1.36, "bonded": "Ti to 1 N and 4 Ti; Br to 1 Ti (×2); N to 1 Ti; H to 1 N and 1 Ti"}, "after": {"eV_against_the_top_on_the_structures_mesh": -0.31, "parting_N4–H5_Å": 2.08, "bonded": "Ti to 1 N and 4 Ti; Br to 1 Ti (×2); N to 1 Ti; H to 1 N"}}, "at_the_top": {"bonds_to_the_slab_Å": {"Ti1–N(s)": [1.98], "Ti1–Ti(s)": [2.82, 3.04, 3.13, 3.35], "Br2–Ti(s)": [2.87], "Br3–Ti(s)": [2.79], "N4–Ti(s)": [2.01], "H5–N(s)": [1.3], "H5–Ti(s)": [2.04]}, "own_bonds_Å": {"Ti1–Br2": 2.48, "Ti1–Br3": 2.5, "Ti1–N4": 1.74}, "bader_charge_e": -0.42, "bader_charges_e": {"Ti1": 1.67, "Br2": -0.64, "Br3": -0.64, "N4": -1.23, "H5": 0.42}, "work_function_eV": {"clean": 3.17, "with_it": 4.17}, "d_band_centre_of_the_bonded_atoms_when_clean_eV": 0.79, "largest_move_of_a_slab_atom_Å": 0.24, "wavenumbers_cm-1": "1418i 43 53 78 89 99 146 202 304 318 364 510 820 956 1346", "structure_Å": "Ti1 0.00 0.00 2.06; Br2 2.00 1.29 2.76; Br3 -2.40 -0.04 2.74; N4 0.64 -1.62 1.92; H5 1.77 -1.49 1.16; Ti(s) -0.59 2.45 -0.15; Ti(s) 2.01 0.82 -0.07; Ti(s) -2.32 -0.11 -0.05; Ti(s) 0.14 -1.92 0.00; N(s) -0.15 0.31 0.11; N(s) 2.40 -1.37 0.04"}}, "run_times": ["a search for a fragment's poses with the learned potential PET-MAD (101 atoms): 637 s on 16 vCPUs (Intel Xeon).", "a search for a step's saddles with the learned potential PET-MAD (101 atoms): 614 s on 16 vCPUs (Intel Xeon).", "rev-vdW-DF2 search for a saddle and its ends in our DFT code, with the learned potential PET-MAD choosing the steps (101 atoms): 1,019 s on 16 vCPUs (Intel Xeon).", "rev-vdW-DF2 relaxation of a slab in our DFT code (96 atoms): 72 s on 16 vCPUs (Intel Xeon).", "rev-vdW-DF2 single point on a slab in our DFT code, with a search for lower electronic states, 3 runs (96 to 101 atoms): 50 to 317 s each on 16 vCPUs (AMD EPYC, Intel Xeon).", "r²SCAN+rVV10 single point on a slab in our DFT code, with a search for lower electronic states, 2 runs (96 to 101 atoms): 131 to 200 s each on 16 vCPUs (AMD EPYC).", "optB88-vdW single point on a slab in our DFT code, with a search for lower electronic states, 2 runs (96 to 101 atoms): 105 to 110 s each on 16 vCPUs (Intel Xeon).", "RPBE single point on a slab in our DFT code, with a search for lower electronic states, 2 runs (96 to 101 atoms): 47 to 91 s each on 16 vCPUs (Intel Xeon).", "searches for saddles and their ends with a learned potential, and not DFT (101 atoms): 14 s on one shared H100.", "rev-vdW-DF2 force constants of an adsorbate by finite differences in our DFT code (101 atoms): 599 s on 16 vCPUs (Intel Xeon)."]}